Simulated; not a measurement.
{"formula": "Sn2O(SO4)", "space_group": "P-42_1c", "property": "relaxed structure and formation energy", "method": {"name": "r²SCAN", "program": "dft", "known_error": "On oxides and halides in our tests, it missed measured formation enthalpies by 0.07 eV per atom and volumes by 1% on average. Its competing phases and elements may have used any of our builds. Put on one zero, their energies agreed within 0.13 meV per atom in nine of ten, but about one magnetic run in fifty ended in another state."}, "notes": ["A learned potential took the relaxation's first steps, and DFT finished it. No distortion of lower symmetry was looked for, except any that an order of spins or orbitals brings, so the crystal may be unstable against one.", "The values with spin–orbit coupling rest on a further run, with no atom moved. All the others leave it out.", "The hull is built from a list of measured and predicted phases of these elements, in the same method. Most of those were relaxed by a learned potential and then loosely by DFT, which in a few left the potential's cell as it was.", "A label such as Sn1 counts that element's sites, in the structure's order.", "The formation energy is relative to grey Sn, orthorhombic S₈ and O₂ molecules.", "The gap in r²SCAN is typically 20 to 30% too narrow, by our tests."], "caution": "Some of these results are doubtful; see the notes after them.", "structure": {"cell": {"a": 10.979, "c": 8.974}, "sites": [["Sn", "8e", 0.005, 0.1618, 0.1337], ["Sn", "8e", 0.0154, 0.2896, 0.757], ["S", "8e", 0.2072, 0.7925, 0.5078], ["O", "8e", 0.0169, 0.1266, 0.8881], ["O", "8e", 0.102, 0.8322, 0.5989], ["O", "8e", 0.1521, 0.321, 0.438], ["O", "8e", 0.1583, 0.7151, 0.0055], ["O", "8e", 0.1653, 0.1871, 0.65]], "relaxed_in": "r²SCAN", "before_relaxation": {"source": "a calculated one from the Materials Project", "space_group": "P-42_1c", "cell": {"a": 11.26, "c": 9.067}, "sites": [["Sn", "8e", 0.0064, 0.1592, 0.1352], ["Sn", "8e", 0.0175, 0.2861, 0.7566], ["S", "8e", 0.2071, 0.7902, 0.5078], ["O", "8e", 0.0152, 0.1248, 0.8868], ["O", "8e", 0.1078, 0.8304, 0.6054], ["O", "8e", 0.1573, 0.3214, 0.4426], ["O", "8e", 0.1585, 0.7119, 0.0028], ["O", "8e", 0.1649, 0.1825, 0.6471]]}}, "values": {"formation_energy_eV_per_atom": -1.453, "energy_above_hull_meV_per_atom": 164, "cohesive_energy_eV_per_atom": 4.41, "band_gap_eV": 3.95, "gap_is_direct": true, "least_direct_gap_eV": 3.95, "density_g_per_cm3": 4.29, "volume_Å3_per_atom": 16.9, "magnetic_order": "none", "formation_energy_with_spin_orbit_eV_per_atom": -1.446, "band_gap_with_spin_orbit_eV": 3.93, "least_direct_gap_with_spin_orbit_eV": 3.93, "dimensions_of_bonding": 3, "is_polar": false, "nearest_neighbours_Å": {"S–O": 1.47, "Sn–O": 2.14}, "neighbours": {"Sn1 and Sn2": "5 O (4 at 2.14 to 2.52 and 1 at 2.87 to 2.94 Å) [more O from 3.06 Å]", "S": "4 O (1 at 1.47, 2 at 1.48 and 1 at 1.51 Å)", "O1": "4 Sn at 2.14 to 2.38 Å", "O2 and O3": "1 S at 1.47 to 1.48 Å and 1 Sn at 2.34 to 2.50 Å (S–O–Sn 127 to 136°)", "O4": "1 S at 1.48 Å and 2 Sn at 2.52 and 2.94 Å", "O5": "1 S at 1.51 Å and 2 Sn at 2.21 and 2.87 Å"}, "shortest_distances_of_other_pairs_Å": {"Sn–Sn": 3.48}, "lowest_mixture_of_other_formulas": [{"formula": "SnO2", "space_group": "P4_2/mnm", "share_of_atoms": 0.688, "formation_energy_eV_per_atom": -1.869, "structure_is_from": "the Materials Project"}, {"formula": "Sn(SO4)2", "space_group": "Pbca", "share_of_atoms": 0.229, "formation_energy_eV_per_atom": -1.45, "structure_is_from": "the Materials Project"}, {"formula": "S", "share_of_atoms": 0.083}], "energy_above_that_mixture_meV_per_atom": 164}, "measured": ["Measured: density 4.35 g/cm³ (calculated from X-ray cell)."], "notes_on_the_results": {"notes": ["Through its 5 O, Sn1 shares edges with 5 Sn, and corners with 1 Sn (Sn–O–Sn 115°) and 2 S. Through its 5 O, Sn2 shares edges with 2 Sn, and corners with 1 Sn (Sn–O–Sn 115°) and 4 S. Through its 4 O, S shares corners with 6 Sn.", "Learned potentials relaxed some other structures of this formula and put them higher, and DFT didn't calculate them, so one may still be lower. The nearest is in space group C2/m, and is estimated to lie about 40 meV per atom higher.", "The relaxed crystal is itself among the listed phases, one from the Materials Project, and the Materials Project or the COD lists a sample in its space group.", "No moments survive from a start with parallel spins.", "The band gap is direct, at Γ."]}, "run_times": {"relaxation_and_ground_state": ["The learned potential PET-MAD, first guess at the structure, which DFT may not use (64 atoms): 21 s on 4 vCPUs (AMD EPYC).", "r²SCAN single point, 2 runs (64 atoms, 8 k-points): 27 s and 64 s (spin-polarised) on 4 vCPUs (Intel Xeon 6975P-C).", "r²SCAN relaxation, 2 runs (64 atoms): 32 s (8 k-points, 9 steps) and 32 s (54 k-points, 2 steps) on 16 vCPUs (AMD EPYC).", "r²SCAN single point with band energies (64 atoms, 3×3×3 k-mesh, bands at 30 k-points): 61 s on 16 vCPUs (AMD EPYC).", "r²SCAN single point with band energies (64 atoms, 3×3×3 k-mesh, bands at 3 k-points): 96 s on 4 vCPUs (Intel Xeon Platinum 8488C).", "r²SCAN+SOC single point with band energies (64 atoms, 8 k-points, bands at 9 k-points): 2.9 min on 16 vCPUs (AMD EPYC).", "Together these used 94 vCPU-minutes."]}}